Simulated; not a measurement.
{"material": "amorphous Zr₅₁Si₃₅Hf₁₄ oxide", "nominal_atomic_percent": {"Hf": 4.67, "O": 66.67, "Si": 11.67, "Zr": 17.0}, "how_its_cells_were_made": "The learned potential PET-MAD-S 1.6 cooled 6 melts of about 100 atoms (starting temperature 3700 to 4300 K) at 81 to 94 K/ps, with its pressure corrected to DFT's, to 45% of their starting temperature, and then to 300 K in a few ps. VASP, in r²SCAN+rVV10 without spin, then relaxed each glass's atoms and volume at 0 K. Springs kept the hot anions from pairing. So fast a quench leaves more disorder than a real glass has, and the composition may really crystallise or unmix.", "cell": "Number 4 of 6. One cell's values scatter about the glass's.", "atoms_in_the_cell": {"Hf": 5, "O": 68, "Si": 12, "Zr": 17}, "structure": {"method": "A learned potential's quench, last relaxed in r²SCAN+rVV10 by our DFT code.", "cubic_cell_side_angstrom": 11.015, "positions_angstrom": {"Hf": [[1.26, 0.11, 5.74], [10.81, 7.99, 9.36], [3.03, 6.77, 0.3], [9.68, 2.54, 3.96], [4.64, 1.61, 0.57]], "O": [[4.3, 8.37, 0.68], [3.59, 0.77, 2.26], [10.66, 3.65, 8.68], [7.68, 2.49, 3.26], [10.37, 8.04, 4.98], [6.06, 3.1, 0.03], [8.58, 0.82, 4.89], [4.86, 6.69, 3.34], [6.16, 7.92, 9.88], [8.22, 9.61, 0.36], [2.99, 10.75, 6.77], [3.43, 2.55, 6.45], [2.66, 5.55, 1.81], [7.14, 5.41, 9.91], [3.89, 9.89, 4.14], [4.58, 5.29, 8.16], [9.02, 7.31, 9.95], [10.1, 0.71, 9.94], [2.06, 8.17, 10.01], [8.38, 3.08, 9.45], [10.12, 4.23, 3.03], [8.64, 5.29, 7.44], [6.54, 9.89, 8.38], [10.46, 1.39, 2.29], [1.48, 8.92, 5.98], [2.69, 1.09, 4.49], [1.91, 3.06, 2.85], [0.45, 1.83, 4.7], [4.88, 5.86, 11.01], [0.8, 10.27, 3.76], [6.96, 7.49, 7.31], [1.2, 0.05, 0.91], [2.39, 6.8, 7.63], [0.06, 6.04, 9.29], [5.95, 9.32, 2.45], [9.34, 5.38, 0.63], [5.69, 1.05, 7.27], [2.64, 10.62, 9.24], [9.27, 3.23, 5.83], [9.93, 8.99, 2.47], [8.43, 11.01, 2.47], [2.46, 7.17, 4.07], [2.18, 8.48, 1.8], [6.18, 0.82, 1.57], [4.52, 8.08, 7.92], [9.91, 7.82, 7.35], [2.59, 5.4, 9.98], [4.36, 6.56, 5.83], [4.36, 1.99, 9.58], [7.83, 8.85, 4.92], [3.46, 4.6, 4.34], [0.68, 4.24, 0.91], [3.29, 3.24, 0.65], [8.33, 1.86, 0.75], [0.52, 9.36, 8.06], [10.33, 10.3, 6.04], [10.67, 8.98, 0.05], [5.42, 1.12, 4.37], [6.86, 0.94, 9.83], [8.19, 0.97, 7.55], [2.48, 3.27, 8.82], [7.09, 7.23, 1.01], [1.25, 4.47, 6.3], [10.87, 6.63, 2.12], [0.88, 1.28, 7.42], [4.51, 10.71, 11.0], [6.79, 3.58, 6.19], [8.14, 5.57, 5.0]], "Si": [[2.17, 4.03, 1.57], [10.9, 8.8, 6.46], [7.41, 2.36, 10.5], [3.97, 6.53, 7.37], [3.74, 6.16, 4.38], [6.82, 0.47, 8.27], [6.37, 6.5, 10.75], [8.18, 4.41, 6.14], [10.5, 5.05, 1.71], [6.13, 8.35, 8.31], [4.07, 0.45, 3.85], [7.59, 1.34, 2.14]], "Zr": [[4.2, 8.45, 2.82], [9.12, 7.7, 0.95], [2.54, 9.09, 7.87], [3.15, 1.44, 8.03], [10.06, 1.77, 8.3], [1.32, 4.8, 8.26], [6.2, 9.56, 0.6], [9.91, 10.88, 0.75], [9.12, 5.11, 9.45], [4.19, 4.11, 9.76], [2.23, 3.28, 5.1], [0.78, 8.14, 3.33], [8.42, 7.26, 5.97], [9.18, 10.01, 4.19], [6.89, 1.69, 5.63], [1.35, 1.01, 2.72], [2.61, 9.86, 0.11]]}}, "density": {"method": "The volume that VASP's r²SCAN+rVV10 gave after the learned potential's quench.", "known_error": "It was 4% from the measured density (root mean square) in 45 oxide glasses and dense films.", "g_per_cm3": 4.81}, "thermal_conductivity": {"method": "Calculated by the harmonic theory of Allen and Feldman, in r²SCAN+rVV10 without spin, by our plane-wave PAW DFT code. That relaxed the cell's atoms again at its volume, to 0.003 eV/Å, and found its force constants by perturbation theory, at 500 eV and Γ. They were interpolated to 4×4×4 wavevectors, with the long-ranged forces of the Born charges. A mode's diffusivity sums its couplings to the others by the heat flux, and we gave that sum's delta function a Gaussian's standard deviation of 1.2 meV, which is four spacings of the lower half of the modes. The modes have Bose–Einstein statistics, and the structure is frozen at every temperature. Anharmonicity, the long free paths of sound waves, any electrons' heat and a film's interfaces are left out.", "known_error": "It usually reads low, and it failed its check on films. For about 55 bulk oxide glasses at room temperature, it gave a median 0.8 of the measured value, and 0.65 to 1.1 for eight in ten. About a quarter of those were measured as diffusivities, which we multiplied by our own heat capacities. For 19 oxide and nitride films the median was 0.8 too, but that range was 0.5 to 1.6, and it predicted the changes between one laboratory's films no better than assuming none. In–Zn and In–Ga–Zn oxides read 0.45 to 0.75, and no oxide of Hf or Zr could be checked. Other temperatures are nearly unchecked, and the cold values can be much lower still, as Si₃N₄'s was at 100 K.", "at_300_k_w_per_m_k": 0.766, "along_x_y_and_z_at_300_k_w_per_m_k": [0.677, 0.818, 0.802], "by_temperature_w_per_m_k": {"100 K": 0.384, "150 K": 0.53, "200 K": 0.635, "250 K": 0.711, "300 K": 0.766, "400 K": 0.837, "500 K": 0.878, "600 K": 0.903}}, "dielectric_response": {"method": "Perturbation theory in r²SCAN+rVV10 by our DFT code, on a shifted 2×2×2 mesh, with the ions' part from the harmonic modes at Γ. One soft mode can dominate that part in a cell.", "known_error": "These weren't themselves checked against measurements. In 356 oxide cells both constants were a median 2% above those of a method in VASP, whose static constant erred by about 25% against measured oxides. That one was 1.6 to 1.8 times too high for five of nine films with much La or Zr, and only 0.4 to 0.6 of the four highest measured constants, those of Nb₂O₅, SrTa₂O₆, LaLuO₃ and a bismuth borate.", "electronic_dielectric_constant": 3.62, "static_dielectric_constant": 14.2, "mean_born_charges_e": {"Hf": 4.7, "O": -2.17, "Si": 3.49, "Zr": 4.84}}, "run_times": ["r²SCAN+rVV10 relaxation, perturbation theory with a field and Allen–Feldman sums in our DFT code (102 atoms): 608 s on 16 vCPUs (AMD EPYC)."]}